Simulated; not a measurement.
{"formula": "KSb5S8", "space_group": "Pc", "property": "relaxed structure and ground state", "method": {"name": "vdW-DF2", "program": "VASP 6.6.1", "in_general": "The crystal is relaxed with density functional theory in VASP, a plane-wave PAW code, using vdW-DF2, a nonlocal van der Waals functional, with spin. DFT starts from a learned potential's guess (PET-MAD or PET-OMat) where that lies near the starting structure, and from the starting structure too where the guess goes far. A few collinear magnetic orders are tried wherever a moment survives, and the relaxation keeps the starting symmetry unless such an order lowers it. All this is at 0 K, for perfectly ordered crystals, without zero-point energy, spin–orbit coupling or a Hubbard U. VASP gives the energies, forces and stresses, and our own optimiser moves the atoms and the cell, with the stress corrected for the finite cutoff."}, "caution": "Some of these results are doubtful; see the notes after them.", "values": {"volume_Å3_per_atom": 30.04, "density_g_per_cm3": 3.57, "formation_energy_eV_per_atom": -0.487, "band_gap_eV": 1.45, "least_direct_gap_eV": 1.49, "magnetic_order": "none"}, "structure": {"cell": {"a": 8.758, "b": 20.377, "c": 12.737, "beta": 132.27}, "sites": [["K", "2a", 0, 0.0514, 0], ["K", "2a", 0.0668, 0.4445, 0.2594], ["Sb", "2a", 0.0755, 0.1236, 0.7356], ["Sb", "2a", 0.2935, 0.2592, 0.2534], ["Sb", "2a", 0.2984, 0.2356, 0.5632], ["Sb", "2a", 0.4393, 0.3721, 0.0476], ["Sb", "2a", 0.505, 0.0429, 0.4715], ["Sb", "2a", 0.4958, 0.4649, 0.7115], ["Sb", "2a", 0.6987, 0.1441, 0.3091], ["Sb", "2a", 0.7157, 0.2159, 0.0078], ["Sb", "2a", 0.8802, 0.2902, 0.8138], ["Sb", "2a", 0.9399, 0.3532, 0.5299], ["S", "2a", 0.0678, 0.1624, 0.2155], ["S", "2a", 0.0591, 0.3995, 0.8431], ["S", "2a", 0.0827, 0.1051, 0.5428], ["S", "2a", 0.1019, 0.4638, 0.5494], ["S", "2a", 0.2589, 0.2815, 0.7288], ["S", "2a", 0.3174, 0.2281, 0.078], ["S", "2a", 0.4281, 0.0801, 0.9583], ["S", "2a", 0.4743, 0.4071, 0.2544], ["S", "2a", 0.5203, 0.3373, 0.5972], ["S", "2a", 0.5215, 0.0349, 0.2813], ["S", "2a", 0.5387, 0.4935, 0.0436], ["S", "2a", 0.6509, 0.1986, 0.464], ["S", "2a", 0.6665, 0.1673, 0.8087], ["S", "2a", 0.8692, 0.3252, 0.0044], ["S", "2a", 0.8833, 0.0163, 0.6917], ["S", "2a", 0.9406, 0.3003, 0.3509]], "relaxed_in": "vdW-DF2", "starting_structure": "a calculated one from the Materials Project", "before_relaxation": {"space_group": "Pc", "cell": {"a": 8.375, "b": 19.658, "c": 12.339, "beta": 131.91}, "sites": [["K", "2a", 0, 0.0506, 0], ["K", "2a", 0.0701, 0.4425, 0.2672], ["Sb", "2a", 0.0694, 0.1277, 0.739], ["Sb", "2a", 0.2727, 0.2591, 0.261], ["Sb", "2a", 0.2852, 0.2284, 0.5671], ["Sb", "2a", 0.4382, 0.3729, 0.059], ["Sb", "2a", 0.4984, 0.0451, 0.4709], ["Sb", "2a", 0.4991, 0.4591, 0.72], ["Sb", "2a", 0.6744, 0.1516, 0.2994], ["Sb", "2a", 0.695, 0.2163, 0.0095], ["Sb", "2a", 0.8708, 0.2893, 0.8156], ["Sb", "2a", 0.9265, 0.3507, 0.5367], ["S", "2a", 0.0456, 0.1606, 0.2173], ["S", "2a", 0.0553, 0.4003, 0.8542], ["S", "2a", 0.0817, 0.1117, 0.5479], ["S", "2a", 0.1004, 0.459, 0.5546], ["S", "2a", 0.2536, 0.2793, 0.734], ["S", "2a", 0.3062, 0.2233, 0.0896], ["S", "2a", 0.4256, 0.0807, 0.9591], ["S", "2a", 0.4696, 0.4059, 0.2628], ["S", "2a", 0.5157, 0.341, 0.6089], ["S", "2a", 0.5184, 0.037, 0.2827], ["S", "2a", 0.5389, 0.4934, 0.0532], ["S", "2a", 0.6364, 0.1969, 0.4676], ["S", "2a", 0.6543, 0.1684, 0.8114], ["S", "2a", 0.8676, 0.3228, 0.0107], ["S", "2a", 0.8795, 0.0176, 0.6876], ["S", "2a", 0.9205, 0.2935, 0.3573]]}}, "notes_on_the_results": {"notes": ["Relaxed KSb₅S₈: space group Pc, 56 atoms in the primitive cell, 30.04 Å³ per atom, 3.57 g/cm³", "Neighbours: K1 has 7 S at 3.23 to 3.56 Å [2 more S at 4.17 to 4.24 Å]. K2 has 9 S at 3.37 to 4.01 Å. Sb1, Sb2, Sb4, Sb6 and Sb7 have 4 S (3 at 2.46 to 2.71 and 1 at 3.06 to 3.29 Å) [SbS₄, with angles of 78 to 178°; more S from 3.40 Å]. Sb3 has 5 S at 2.53 to 3.17 Å [SbS₅ square pyramid; 1 more S at 3.73 Å]. Sb5 and Sb8 have 3 S at 2.48 to 2.62 Å [SbS₃ trigonal pyramid]. Sb9 has 5 S (3 at 2.59 to 2.60 and 2 at 3.10 to 3.20 Å). Sb10 has 4 S (3 at 2.53 to 2.61 and 1 at 3.30 Å) [SbS₃ trigonal pyramid; 1 more S at 3.51 Å]. S1, S2 and S16 have 2 Sb at 2.53 to 2.73 Å (91 to 102° apart) and 1 K at 3.29 to 3.60 Å. S3 and S14 have 3 Sb (2 at 2.53 to 2.71 and 1 at 3.13 to 3.17 Å, the nearest two 97 to 102° apart) and 1 K at 3.23 to 3.45 Å. S4, S10, S11 and S15 have 2 Sb at 2.53 to 2.64 Å (93 to 116° apart) and 2 K at 3.40 to 3.58 Å. S5 has 2 Sb at 2.53 and 2.61 Å (93° apart). S6 has 4 Sb (1 at 2.46 and 3 at 3.09 to 3.23 Å). S7 has 2 Sb at 2.57 Å (118° apart). S8 has 4 Sb (2 at 2.54 to 2.70 and 2 at 3.30 to 3.40 Å, the nearest two 92° apart) and 1 K at 3.69 Å. S9 has 3 Sb (1 at 2.60, 1 at 2.67 and 1 at 3.06 Å, the nearest two 97° apart) and 1 K at 4.01 Å. S12 has 3 Sb (1 at 2.53, 1 at 2.69 and 1 at 3.29 Å, the nearest two 97° apart). S13 has 3 Sb (1 at 2.48, 1 at 2.92 and 1 at 3.10 Å) and 1 K at 3.24 Å. The shortest Sb–Sb distance is 3.74 Å.", "DFT ends in this structure from a learned potential's guess. From the starting structure it ends in a similar one, which isn't clearly lower.", "Formation energy: −0.487 eV per atom, from bcc K (space group Im-3m), rhombohedral Sb (space group R-3m) and orthorhombic S₈ (space group Fddd).", "Magnetism: no moments survive from a start with parallel spins.", "Band gap (vdW-DF2): 1.45 eV, indirect, from a point near k = (0.17, 0, 0.33) to the zone-boundary point k = (0, 0.5, 0). The least direct gap is 1.49 eV, at the zone-boundary point k = (0, 0.5, 0). Here k is in the reciprocal axes of the conventional cell."]}, "run_times": {"this_calculation": ["The learned potential PET-MAD, first guess at the structure, which DFT may not use (56 atoms): 15 s on 4 vCPUs (Intel Xeon).", "VASP, vdW-DF2 single point, 4 runs (56 atoms): from 8.6 min (4 k-points, spin-polarised, light settings) to 27 min (16 k-points) on 32 vCPUs (AMD EPYC), summing to 72 min.", "The learned potential PET-OMat, finite-difference Hessian to precondition DFT's relaxation, 3 runs (56 atoms): 35 to 42 s each on 4 vCPUs (AMD EPYC), summing to 1.9 min.", "VASP, vdW-DF2 relaxation, 3 runs (56 atoms, 4 k-points): from 20 min (3 steps) to 81 min (10 steps) on 32 vCPUs, summing to 2.9 h.", "VASP, vdW-DF2 single point with band energies (56 atoms, 8 k-points, bands at 76 k-points): 2.3 h on 32 vCPUs (AMD EPYC).", "Together these used 204 vCPU-hours."]}}